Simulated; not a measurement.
{"formula": "CsNiS", "space_group": "C2/m", "property": "electric field gradients and quadrupole couplings", "method": {"name": "r²SCAN+rVV10", "program": "our DFT code", "known_error": "In our tests on 74 crystals, 83 quadrupole couplings of various elements lay typically 10% from the measured ones, and within 25% four times in five, though small ones can be far off."}, "notes": ["The gradients are for atoms at rest. Vzz is the tensor's principal value of largest size. A coupling is the size of eQVzz/h, for the isotope's tabulated quadrupole moment Q (Stone, IAEA, INDC(NDS)-0833, 2021).", "The gradient at Ni is less sure than the known error says. In our repeats of gradients over 0.3 × 10²¹ V/m² that passed our other checks, our DFT code's and VASP's sizes differed by over a quarter at 17 of 48 sites of Ni and 12 of 44 of Ir, against 4% of all others."], "caution": "Some of these results are doubtful; see the notes after them.", "values": {"sites": {"Cs": {"Vzz_1e21_V_per_m2": 6.35, "asymmetry": 0.69, "isotope": "133Cs", "quadrupole_coupling_size_MHz": 0.527, "highest_NQR_line_MHz": 0.107}, "Ni": {"Vzz_1e21_V_per_m2": -6.06, "asymmetry": 0.9, "isotope": "61Ni", "quadrupole_coupling_size_MHz": 23.8, "highest_NQR_line_MHz": 13.4}, "S": {"Vzz_1e21_V_per_m2": -7.1, "asymmetry": 0.16, "Vzz_axis": "at 85° to its shortest bond (to Ni)", "isotope": "33S", "quadrupole_coupling_size_MHz": 11.9, "highest_NQR_line_MHz": 5.98}}}, "structure": {"cell": {"a": 12.991, "b": 3.922, "c": 6.399, "beta": 106.96}, "sites": [["Cs", "4i", 0.0964, 0, 0.3071], ["Ni", "4i", 0.2081, 0, 0.8996], ["S", "4i", 0.3561, 0, 0.188]], "relaxed_in": "r²SCAN+rVV10", "starting_structure": "a calculated one from the Alexandria database"}, "ground_state": {"method": "r²SCAN+rVV10", "program": "our DFT code", "energy_above_hull_meV_per_atom": 46, "magnetic_order": "none"}, "notes_on_the_results": {"notes": ["By Löwdin's projections, S's p orbital along the axis of Vzz holds 1.70 electrons, and the two across it 1.50 each on average. These counts move charge from anions to cations, so they compare only between sites with like neighbours, and to about 0.03 electron. In our tests an imbalance of under 0.2 electron followed the gradient poorly.", "At Cs and Ni, a coarser mesh of k-points may change the gradient by up to a quarter, or by 0.04 × 10²¹ V/m² where it is small.", "Where the asymmetry is near 1, Vzz's sign and axis say little."]}, "run_times": {"this_property": ["Our DFT code, r²SCAN+rVV10 single point with electric field gradients, 2 runs (6 atoms): 20 s (1,250 k-points) and 35 s (2,646 k-points) on 16 vCPUs (Intel Xeon).", "Our DFT code, r²SCAN+rVV10 single point (6 atoms, 600 k-points): 12 s on 16 vCPUs (Intel Xeon).", "Together these used 18 vCPU-minutes."]}}